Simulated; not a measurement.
{"material": "HfO2 with Ti on 25% of the cation sites, stress-free", "series": ["HfO2 with 8 X on cation sites, in a cell of 32 formula units, stress-free: the element X changes", "HfO2 with n Ti on cation sites, in a cell of 32 formula units, stress-free: the number n changes", "Fluorite oxides with 8 Ti on cation sites, in a cell of 32 formula units, stress-free: the host changes"], "method": "Plane-wave PAW DFT in our DFT code, with static nuclei, in a neutral periodic cell of 32 formula units, Hf24Ti8O64. Structures were searched with the learned potential PET-MAD, which also proposed the steps, and relaxed on r²SCAN+rVV10's forces at the k-point (¼, ¼, ¼). Values in r²SCAN, PBEsol and LDA are each relaxed again in that functional, on its own lattice, and HSE06's are single points on the r²SCAN+rVV10 structures. Energies, gaps and charges are taken on four k-points that include Γ, after a search for lower electronic states, which also tries spin in the main method, and in the others if the gap is narrow. A gap is between the last filled and the first empty level there, a defect's included. The smooth cutoff is centred at 570 eV, or 510 eV in HSE06. The cell's edges are free and its angles held. The polar phase's long axis is a, its polar and spacer layers alternate along b, and its polar axis is c. Space groups are those of the pure oxides. The starting state was tested for a plateau by relaxing its atoms further, towards 0.001 eV/Å, and then its cell if they moved, and any fall of over 0.5 meV per formula unit was kept. The reversed states and any minimum on a route weren't tested so. The cations are in one fixed quasi-random arrangement. Coordinations are Hoppe's effective ones, with their weighted bond lengths. The dopants' and vacancies' sites aren't searched again in the reversed state, so it can differ in energy. Uniform reversal is a climbing elastic band on which the rows of anions along c are held in step, as is the ions' net shift along a and b. The atoms are otherwise free. A barrier is its top over the starting state. That top wasn't tested for a second unstable direction, so a lower way may lie beside it. The polarisation is half the charge that a reversal moves along c, by Berry phases. Those phases, and the images' and the reversed state's energies, are at (¼, ¼, ¼). The steepest slope is the field along c at which the band's own path would run downhill throughout. Nothing is relaxed in a field, so it only estimates the intrinsic coercive field. Real films switch by nuclei and moving walls, at lower fields.", "known_errors": ["The checks against measurements give mean differences, for r²SCAN+rVV10 unless another method is named. Our marks were set beforehand. A value's is in brackets, and changes between compositions or stresses have to be within 50% of their size, with 80% going the right way.", "The polarisation by the tetragonal route, against spontaneous ones inferred from Y-doped HfO2 films: 12% off on 3 values (mark 20%). This met our marks.", "That polarisation, against √3 times the remanent one of (111) HfO2 films with Ce, Y or Zr: 2.1 times as large on 5 values (mark 20%); the changes are 46% off; 2 of 2 go the right way. This missed our marks. A remanent value counts only the part of a film that is polar and switches.", "The steepest slope of a uniform reversal's energy against its polarisation, on the route where it's least, against the coercive fields along c of (111) HfO2 films with Ce, Y or Zr: 7.7 times as large on 5 values (mark 50%). This missed our marks. Films switch by nuclei and moving walls.", "Barriers have no measured values. Other dopants weren't checked, nor the effects of vacancies or strain.", "VASP's r²SCAN+rVV10 differs by 4% on 22 barriers (of 74 meV per formula unit on average).", "In undoped crystals, on 24 barriers (of 106 meV per formula unit on average), the differences from the RPA are 5% for r²SCAN+rVV10, 7% for r²SCAN, 5% for PBEsol, 9% for LDA and 12% for HSE06.", "The free path is searched twice, the second time harder, and the lower sound one is kept. ", "Our DFT code warns that the Berry phases' mesh is coarse, but 2×2×4 k-points changed 15 polarisations by 0.3% at most.", "Another quasi-random arrangement of the dopants changed 48 uniform barriers by 11% on average, and 37 meV per formula unit at most."], "doubts": ["Some of these results are doubtful; see the notes after them."], "starting_state": {"r²SCAN+rVV10": {"a_b_c_A": [5.194, 4.939, 4.986], "volume_per_cation_site_A3": 31.98, "by_element": {"Ti": {"coordination": 6.1, "bond_A": 2.018, "bader_charge_e": 2.36}, "Hf": {"coordination": 6.7, "bond_A": 2.12, "bader_charge_e": 2.73}, "O": {"coordination": 3.3, "bond_A": 2.09, "bader_charge_e": -1.32}}, "mean_anion_shifts_from_fluorite_A": {"tetragonal_along_a": 0.371, "polar_along_c": 0.273, "antipolar_along_c": 0.28}}, "gap_eV": {"r²SCAN+rVV10": 3.05, "HSE06": 4.3}}, "uniform_reversal": {"by the tetragonal structure": {"motion": "The threefold oxygens go back through their fluorite sites, and the same layers end polar.", "barrier_meV_per_formula_unit": {"r²SCAN+rVV10": 51.4, "HSE06": 32.6}, "HSE06_along_the_band": {"about": "The r²SCAN+rVV10 top is image 6, where the start is 0. HSE06 was run on each inner image whose r²SCAN+rVV10 energy over the start is positive and exceeds 80% of HSE06's at that top, and its highest counts as its top. Its own path wasn't relaxed.", "energy_by_image_meV_per_formula_unit": {"4": 20.9, "5": 30.3, "6": 32.6, "7": 25.9, "8": 14.0, "9": 0.5, "12": 9.9, "13": 16.9, "14": 18.2, "15": 12.4, "16": 2.1}}, "polarisation_uC_per_cm2": {"r²SCAN+rVV10": 53.2, "PBEsol": 54.5, "LDA": 59.6}, "steepest_slope_as_a_field_there_and_back_MV_per_cm": {"r²SCAN+rVV10": [20.0, 15.9], "PBEsol": [14.3, 13.0], "LDA": [15.4, 13.1]}, "reversed_state's_energy_meV_per_formula_unit": {"r²SCAN+rVV10": -7.5, "PBEsol": -7.1, "LDA": -6.5}, "r²SCAN+rVV10": {"tetragonal_minimum": "none, so the band may pass by other structures", "anions'_mean_travel_against_the_cations_A": 0.543, "effective_charge_of_an_anion_over_that_travel_e": -1.96, "images": {"charge_switched_uC_per_cm2": [0.0, 7.6, 14.5, 20.7, 25.5, 29.9, 32.7, 39.2, 44.5, 48.6, 51.7, 54.2, 56.7, 59.4, 62.4, 63.7, 67.0, 68.9, 74.5, 82.1, 90.1, 98.5, 106.4], "energy_meV_per_formula_unit": [0.0, 3.8, 13.0, 25.8, 39.8, 49.4, 51.4, 46.0, 36.9, 27.9, 16.3, 21.7, 33.3, 38.9, 40.5, 37.8, 30.5, 21.4, 13.0, 8.2, 2.7, -4.0, -7.5], "largest_force_left_eV_per_A": 0.08}}, "top": {"r²SCAN+rVV10": {"a_b_c_A": [5.244, 5.0, 4.979], "volume_per_cation_site_A3": 32.64, "by_element": {"Ti": {"coordination": 4.9, "bond_A": 1.936, "bader_charge_e": 2.35}, "Hf": {"coordination": 6.1, "bond_A": 2.105, "bader_charge_e": 2.73}, "O": {"coordination": 2.8, "bond_A": 2.055, "bader_charge_e": -1.32}}, "mean_anion_shifts_from_fluorite_A": {"tetragonal_along_a": 0.373, "polar_along_c": 0.1, "antipolar_along_c": 0.113}}, "gap_eV": {"r²SCAN+rVV10": 3.27, "HSE06": 4.52}}}, "with the layers changing roles": {"motion": "The spacer layers turn polar as the polar ones turn into spacers. Halfway is the Pbcn structure, or the tetragonal one where the antipolar shift vanishes.", "barrier_meV_per_formula_unit": {"r²SCAN+rVV10": 17.9, "LDA": 61.5}, "HSE06_along_the_band": {"about": "The r²SCAN+rVV10 top is image 3, where the start is 0. HSE06 was run on each inner image whose r²SCAN+rVV10 energy over the start is positive and exceeds 80% of HSE06's at that top, and its highest counts as its top. Its own path wasn't relaxed.", "energy_by_image_meV_per_formula_unit": {"1": -5.7, "2": -9.2, "3": -18.2, "4": -35.5, "5": -58.2, "9": -48.8, "10": -39.0}}, "polarisation_uC_per_cm2": {"r²SCAN+rVV10": 46.4, "PBEsol": 47.5, "LDA": 59.4}, "steepest_slope_as_a_field_there_and_back_MV_per_cm": {"r²SCAN+rVV10": [9.2, 12.4], "PBEsol": [9.1, 11.8], "LDA": [10.2, 11.1]}, "reversed_state's_energy_meV_per_formula_unit": {"r²SCAN+rVV10": -11.2, "PBEsol": -8.8, "LDA": -1.4}, "antipolar_shift_near_halfway_A": {"r²SCAN+rVV10": 0.37, "PBEsol": 0.37, "LDA": 0.36}, "r²SCAN+rVV10": {"anions'_mean_travel_against_the_cations_A": 0.476, "effective_charge_of_an_anion_over_that_travel_e": -1.95, "images": {"charge_switched_uC_per_cm2": [0.0, 10.8, 21.2, 30.6, 40.8, 48.3, 53.2, 57.8, 62.4, 68.6, 76.0, 84.2, 92.8], "energy_meV_per_formula_unit": [0.0, 6.0, 15.2, 18.1, 14.2, 1.3, -10.4, -12.1, -4.2, 4.3, 3.8, -5.2, -11.2], "largest_force_left_eV_per_A": 0.05}}, "top": {"r²SCAN+rVV10": {"a_b_c_A": [5.384, 4.932, 5.024], "volume_per_cation_site_A3": 33.35, "by_element": {"Ti": {"coordination": 5.3, "bond_A": 1.956, "bader_charge_e": 2.36}, "Hf": {"coordination": 6.0, "bond_A": 2.093, "bader_charge_e": 2.73}, "O": {"coordination": 2.9, "bond_A": 2.053, "bader_charge_e": -1.32}}, "mean_anion_shifts_from_fluorite_A": {"tetragonal_along_a": 0.464, "polar_along_c": 0.128, "antipolar_along_c": 0.297}}, "gap_eV": {"r²SCAN+rVV10": 3.41, "HSE06": 4.66}}}, "across the cation planes": {"motion": "The threefold oxygens go on through a plane of cations, by the Pbcm structure. That moves charge the opposite way to the other two routes.", "barrier_meV_per_formula_unit": {"r²SCAN+rVV10": 119.2, "PBEsol": 118.5, "LDA": 116.4, "HSE06": 143.0}, "polarisation_uC_per_cm2": {"r²SCAN+rVV10": 71.3, "PBEsol": 70.4, "LDA": 67.8}, "steepest_slope_as_a_field_there_and_back_MV_per_cm": {"r²SCAN+rVV10": [14.2, 14.2], "PBEsol": [14.8, 14.8], "LDA": [15.6, 15.7]}, "reversed_state's_energy_meV_per_formula_unit": {"r²SCAN+rVV10": -2.2, "PBEsol": -2.2, "LDA": -1.5}, "r²SCAN+rVV10": {"anions'_mean_travel_against_the_cations_A": 0.7, "effective_charge_of_an_anion_over_that_travel_e": -2.03, "images": {"charge_switched_uC_per_cm2": [0.0, 10.5, 22.9, 37.3, 53.5, 70.8, 89.8, 106.2, 120.2, 132.5, 142.6], "energy_meV_per_formula_unit": [0.0, 8.8, 38.3, 77.5, 107.5, 119.1, 105.3, 73.3, 34.7, 6.1, -2.2], "largest_force_left_eV_per_A": 0.04}}, "top": {"r²SCAN+rVV10": {"a_b_c_A": [5.186, 4.871, 4.955], "volume_per_cation_site_A3": 31.29, "by_element": {"Ti": {"coordination": 5.5, "bond_A": 1.979, "bader_charge_e": 2.34}, "Hf": {"coordination": 6.4, "bond_A": 2.115, "bader_charge_e": 2.72}, "O": {"coordination": 3.0, "bond_A": 2.063, "bader_charge_e": -1.31}}, "mean_anion_shifts_from_fluorite_A": {"tetragonal_along_a": 0.356, "polar_along_c": 0.617, "antipolar_along_c": 0.617}}, "gap_eV": {"r²SCAN+rVV10": 3.13, "HSE06": 4.3}}}}, "easiest_uniform_route": {"r²SCAN+rVV10": "with the layers changing roles", "LDA": "with the layers changing roles"}, "lowest_free_path_found": {"no_result": "The potential's path had no summit for DFT to refine."}, "changes": {"from": "HfO2, stress-free", "the barrier to uniform reversal by the tetragonal structure, in meV per formula unit": {"r²SCAN+rVV10": -34.2, "HSE06": -47.6, "methods_agree_on_the_sign": "yes among these, but the polar phase isn't kept in r²SCAN"}, "the barrier to uniform reversal with the layers changing roles, in meV per formula unit": {"methods_agree_on_the_sign": "yes among these, but the polar phase isn't kept in r²SCAN"}, "the barrier to uniform reversal across the cation planes, in meV per formula unit": {"r²SCAN+rVV10": -48.5, "PBEsol": -52.0, "LDA": -49.8, "HSE06": -57.1, "methods_agree_on_the_sign": "yes among these, but the polar phase isn't kept in r²SCAN"}, "the polarisation that reverses by the tetragonal structure, in μC/cm²": {"r²SCAN+rVV10": -0.7, "PBEsol": 0.1, "LDA": 2.7, "methods_agree_on_the_sign": "no among these, but the polar phase isn't kept in r²SCAN"}, "the polarisation that reverses across the cation planes, in μC/cm²": {"r²SCAN+rVV10": 3.1, "PBEsol": 2.7, "LDA": 0.4, "methods_agree_on_the_sign": "yes among these, but the polar phase isn't kept in r²SCAN"}}, "r²SCAN+rVV10_structure_at_the_top_with_the_layers_changing_roles": {"cell_A": [[10.768, 0.0, 0.0], [0.0, 9.865, 0.0], [0.0, 0.0, 10.047]], "fractional_positions": {"Ti": "0.0274 0.9985 0.0108; 0.2232 0.5057 0.2659; 0.4828 0.2675 0.2723; 0.5351 0.5010 0.5259; 0.4710 0.7497 0.7547; 0.7268 0.5001 0.2684; 0.7285 0.5064 0.7627; 0.7743 0.7428 0.0189", "Hf": "0.0143 0.0100 0.5025; 0.9859 0.2443 0.2557; 0.9715 0.2431 0.7600; 0.0277 0.5064 0.0071; 0.0181 0.5050 0.5073; 0.9850 0.7452 0.2528; 0.9717 0.7532 0.7623; 0.2373 0.0097 0.2547; 0.2243 0.0045 0.7564; 0.2800 0.2569 0.0206; 0.2665 0.2419 0.5050; 0.2299 0.5006 0.7544; 0.2748 0.7428 0.0018; 0.2683 0.7433 0.5023; 0.5126 0.9954 0.0276; 0.5171 0.0116 0.4971; 0.4753 0.2343 0.7564; 0.5226 0.5130 0.9955; 0.4845 0.7375 0.2642; 0.7376 0.0048 0.2548; 0.7169 0.9979 0.7676; 0.7694 0.2534 0.0139; 0.7660 0.2422 0.5080; 0.7679 0.7404 0.5032", "O": "0.1543 0.1380 0.1191; 0.1099 0.1415 0.3719; 0.1405 0.1394 0.6227; 0.0742 0.1134 0.8693; 0.0748 0.4040 0.1787; 0.1811 0.4037 0.4221; 0.0663 0.3999 0.6782; 0.1784 0.3956 0.9234; 0.1637 0.6295 0.1236; 0.0988 0.6341 0.3688; 0.1598 0.6222 0.6119; 0.0998 0.6386 0.8671; 0.0771 0.9035 0.1734; 0.1775 0.9036 0.4218; 0.0669 0.8984 0.6686; 0.1757 0.9012 0.9301; 0.4139 0.1408 0.1291; 0.3613 0.1205 0.3712; 0.3877 0.1026 0.6225; 0.3305 0.1273 0.8719; 0.3236 0.3689 0.1953; 0.4398 0.3590 0.4346; 0.3203 0.3450 0.6741; 0.4321 0.3517 0.9260; 0.4161 0.6314 0.1105; 0.3374 0.6207 0.3530; 0.4194 0.6200 0.6092; 0.3510 0.6108 0.8674; 0.3376 0.8699 0.1582; 0.4236 0.8521 0.4243; 0.3128 0.8373 0.6831; 0.4291 0.8510 0.9127; 0.6612 0.1212 0.1124; 0.6056 0.1514 0.3678; 0.6369 0.1344 0.6277; 0.5756 0.1092 0.8731; 0.5711 0.3924 0.1759; 0.6815 0.4045 0.4212; 0.5695 0.3964 0.6734; 0.6774 0.4020 0.9167; 0.6658 0.6272 0.1223; 0.6026 0.6342 0.3835; 0.6703 0.6081 0.6183; 0.5873 0.6343 0.8504; 0.5767 0.8978 0.1914; 0.6783 0.9083 0.4309; 0.5612 0.8837 0.6718; 0.6816 0.8817 0.9404; 0.9086 0.1153 0.1159; 0.8587 0.1119 0.3736; 0.8906 0.1166 0.6223; 0.8223 0.1348 0.8629; 0.8200 0.3618 0.1891; 0.9307 0.3415 0.4332; 0.8133 0.3638 0.6786; 0.9290 0.3521 0.9340; 0.9131 0.6297 0.1073; 0.8472 0.6059 0.3617; 0.9103 0.6293 0.6159; 0.8336 0.6255 0.8696; 0.8214 0.8446 0.1748; 0.9249 0.8485 0.4212; 0.8130 0.8509 0.6760; 0.9275 0.8675 0.9329"}}, "notes_on_the_results": {"doubts": ["In r²SCAN, the polar phase relaxed to a structure nearer to the Pbcn phase. It ended 0.09 Å rms from the pure Pbcn phase, with 0 atoms over 0.7 Å from its sites, and 0% of the way to the monoclinic phase.", "On the route with the layers changing roles none of HSE06's inner points lies above the start, so it's given no barrier."]}, "run_times": ["tighter r²SCAN+rVV10 relaxations of the phases in our DFT code, 14 runs (96 atoms): 53 to 170 s each on 8 vCPUs (AMD EPYC, Intel Xeon).", "one route's r²SCAN+rVV10 relaxations and elastic bands in our DFT code, with starts and steps from PET-MAD, 3 runs (96 atoms): 704 to 3,209 s each on 8 vCPUs (AMD EPYC, Intel Xeon).", "a search for paths with PET-MAD, and its r²SCAN+rVV10 saddles in our DFT code, 2 runs: 835 to 1,109 s each on 16 vCPUs (AMD EPYC, AMD EPYC 9755).", "r²SCAN+rVV10 single points in our DFT code, with a search for lower electronic states and Bader charges (96 atoms): 1,019 s on 16 vCPUs (Intel Xeon).", "the phases, bands and saddle relaxed again in r²SCAN, in our DFT code, with steps from PET-MAD (96 atoms): 655 s on 8 vCPUs (Intel Xeon).", "tighter r²SCAN relaxations of the phases in our DFT code (96 atoms): 360 s on 8 vCPUs (Intel Xeon).", "r²SCAN single points in our DFT code, with a search for lower electronic states (96 atoms): 157 s on 16 vCPUs (AMD EPYC).", "the phases, bands and saddle relaxed again in PBEsol, in our DFT code, with steps from PET-MAD (96 atoms): 2,434 s on 8 vCPUs (Intel Xeon).", "tighter PBEsol relaxations of the phases in our DFT code (96 atoms): 353 s on 8 vCPUs (Intel Xeon).", "PBEsol single points in our DFT code, with a search for lower electronic states (96 atoms): 196 s on 8 vCPUs (AMD EPYC).", "the phases, bands and saddle relaxed again in LDA, in our DFT code, with steps from PET-MAD (96 atoms): 3,513 s on 8 vCPUs (Intel Xeon).", "tighter LDA relaxations of the phases in our DFT code (96 atoms): 330 s on 8 vCPUs (Intel Xeon).", "LDA single points in our DFT code, with a search for lower electronic states (96 atoms): 183 s on 8 vCPUs (AMD EPYC).", "HSE06 single points in our DFT code, with a search for lower electronic states (96 atoms): 1,745 s on 16 vCPUs (AMD EPYC).", "r²SCAN+rVV10 single points in our DFT code, with a search for lower electronic states and Berry phases (96 atoms): 1,576 s on 16 vCPUs (AMD EPYC).", "PBEsol single points in our DFT code, with a search for lower electronic states and Berry phases (96 atoms): 3,467 s on 8 vCPUs (Intel Xeon).", "LDA single points in our DFT code, with a search for lower electronic states and Berry phases (96 atoms): 1,060 s on 8 vCPUs (Intel Xeon).", "r²SCAN+rVV10 single points in our DFT code, with a search for lower electronic states, 2 runs (96 atoms): 187 to 195 s each on 16 vCPUs (Intel Xeon).", "HSE06 single points in our DFT code, with a search for lower electronic states, 2 runs (96 atoms): 64 to 92 s each on one H100."]}